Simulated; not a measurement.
{"series": "Guests making the same hops into vacancies of amorphous Ru₃₇Ta₃₇N₂₆, in which only the guest changes", "guest": "K", "host": "amorphous Ru₃₇Ta₃₇N₂₆", "what": "One K atom on a site of Ru or Ta, hopping into a vacancy of that site's element beside it. A real glass needn't diffuse by vacancies, which can close up, above all when it's warm.", "method": "Plane-wave PAW DFT in our DFT code, in neutral cells at the host's own lattice, with a Gaussian smearing of 0.1 eV and no vibrational terms. r²SCAN relaxed the atoms to about 0.025 eV/Å, and ran climbing-image elastic bands to 0.06, at the one k-point (¼, ¼, ¼) and without the program's default test that a top has only one unstable direction. Its energies are single points with a search for lower electronic states, on a shifted 2×2×2 mesh, with a smooth cutoff centred on 510 eV, and are extrapolated to no smearing. PBEsol and RPBE have the same structures, scaled to the host's volume in that functional, with no relaxation or search of their own, so a very low barrier can come out negative. They start from r²SCAN's state, or for a foreign guest from V to Ni afresh, with a moment on it.", "search": "The learned potential PET-MAD-S 1.6 tried 24 random vacancies, each with up to three of its nearest like atoms. 21 stayed open at both ends of a hop with a barrier, and each took its easiest such hop. r²SCAN ran 12 of them for the host's own atom, and these are among those that it confirmed. So they aren't a fair sample of all its sites, and probably favour that atom over a guest. A guest starts from that atom's band. The potential also relaxed three bowed paths for it, and r²SCAN ran the lowest that went another way, if that was about as low. Other neighbours' hops, and the vacancy's way back round the guest, weren't tried.", "definitions": "The substitution energy is that of exchanging a host atom for the guest, with both elements as reservoirs. It and the binding count from any lower state to which the host relaxed once its atom was put back (host_settled_by_eV). A vacancy's formation energy is against its own element too. The binding is positive where the guest makes the vacancy cheaper to form. The barrier is the path's top over its start. The activation over the host's own atom is the guest's barrier, less that atom's on the same hop and less the binding. An element's reference is its crystal, relaxed in each functional: body-centred cubic K; hexagonal close-packed Ru; body-centred cubic Ta. A rate is (kT/h) exp(−barrier/kT), with that prefactor assumed, for a guest that is already at the start. It ignores the hop back, and so is no rate of diffusion. Neighbours lie within 0.45 Å of the sum of the two covalent radii. Charges and volumes are Bader's, and are null where the program warned of unstable basins at or beside the guest, and for Be, whose charges proved erratic. Moments are Hirshfeld's, and in a host that is otherwise no magnet a small one on the cell alone may be an artefact. atoms_near lists those within 3.6 Å of the guest, by their x, y and z from it in Å. band is at the one k-point, and gives each image's distance of the guest from its start in Å, and its energy in eV. Of the other bands, an unfinished one was usually stopped as too high, so its top is no saddle, and one to no well ends under 0.05 eV below its top. band's_warnings are the program's own codes. estimated_change_at_a_relaxed_volume_eV comes from the pressures and the bulk modulus, and isn't included in any value.", "lab_check": "This sort of host hasn't been checked. In metallic glasses, changes between guests in the main method's mean activation over the host's own atom missed those in measured activation energies of diffusion by 105% of their size.", "known_errors": "Sites differ, and one guest's barriers in one host scatter by a median 60% of their mean. A missed path leaves a barrier too high. Twice as many bowed paths from another seed moved 48 barriers by a mean of 0.000 eV (0.0% of their mean size). Going from the one k-point to the mesh moved 1309 barriers of voids and vacancies by a mean of 0.05 eV (5% of their mean size), and a 3×3×3 mesh then moved 16 voids' barriers by a mean of 0.02 eV (1% of their mean size). VASP's r²SCAN, on the same structures, differed from 23 barriers by a mean of 0.005 eV (0.5% of their mean size). The test of a top's order left 13 voids' barriers unchanged, 12 of them in metallic glasses. Three more, in trial cells of nitrides, gave no comparison, as the repeat found a lower start. No larger cell was tried.", "the_host": {"cells": "3 periodic cells with no surface, chosen from four or five for a low energy and no strong Bragg peak, though so small a cell can be partly ordered or demixed. Learned potentials quenched them from the melt (NEP89, under 1 GPa, at about 40 and 100 K/ps), with springs to keep hot anions from pairing. The learned PET-MAD-S 1.6 annealed each briefly and kept whichever of 540 or more local disturbances, swaps of unlike atoms among them, lowered it, and r²SCAN relaxed it to about zero stress. Such a glass can still settle further, and a deposited film can be more porous, less pure or crystalline.", "atoms_in_a_cell": {"N": 28, "Ru": 40, "Ta": 40}, "in_r²SCAN_without_spin": {"density_g_cm3": 13.24, "one_cell's_rough_bulk_modulus_GPa": 230, "states_at_the_Fermi_level_per_eV_and_atom": 0.48, "mean_Bader_charges_e": {"N": -1.59, "Ru": -0.57, "Ta": 1.68}}}, "over_the_hops": {"on_Ru_sites": {"substitution_energy_eV": {"count": 2, "mean": {"r²SCAN": 4.58, "PBEsol": 4.57, "RPBE": 4.79}, "r²SCAN's_range": [3.32, 5.84], "r²SCAN's_standard_error": 1.26, "methods'_agreement_beyond_0.05_eV": {"on_each_member's_sign": {"agree": 2, "disagree": 0}, "on_each_pair's_order": {"agree": 1, "disagree": 0}}}, "binding_to_the_vacancy_eV": {"count": 1, "mean": {"r²SCAN": 0.81, "PBEsol": 0.84, "RPBE": 0.8}, "methods'_agreement_beyond_0.05_eV": {"on_each_member's_sign": {"agree": 1, "disagree": 0}}}, "barrier_eV": null, "activation_over_the_host's_own_atom_eV": null}, "on_Ta_sites": {"substitution_energy_eV": {"count": 2, "mean": {"r²SCAN": 3.34, "PBEsol": 3.53, "RPBE": 3.47}, "r²SCAN's_range": [2.23, 4.45], "r²SCAN's_standard_error": 1.11, "methods'_agreement_beyond_0.05_eV": {"on_each_member's_sign": {"agree": 2, "disagree": 0}, "on_each_pair's_order": {"agree": 1, "disagree": 0}}}, "binding_to_the_vacancy_eV": {"count": 2, "mean": {"r²SCAN": 0.15, "PBEsol": 0.26, "RPBE": 0.16}, "r²SCAN's_range": [0.06, 0.24], "r²SCAN's_standard_error": 0.09, "methods'_agreement_beyond_0.05_eV": {"on_each_member's_sign": {"agree": 1, "disagree": 0, "too_close_to_tell": 1}, "on_each_pair's_order": {"agree": 1, "disagree": 0}}}, "barrier_eV": {"count": 1, "mean": {"r²SCAN": 0.31, "PBEsol": 0.29, "RPBE": 0.23}, "methods'_agreement_beyond_0.05_eV": {"on_each_member's_sign": {"agree": 1, "disagree": 0}}}, "activation_over_the_host's_own_atom_eV": {"count": 1, "mean": {"r²SCAN": -1.22, "PBEsol": -1.13, "RPBE": -1.39}, "methods'_agreement_beyond_0.05_eV": {"on_each_member's_sign": {"agree": 1, "disagree": 0}}}}}, "hops": [{"hop": 1, "cell": 1, "between_sites_of": "Ru", "no_barrier": "From both sites the guest relaxed to within 1 Å of one place, so it makes no hop between them.", "no_binding": "The guest's places with and without the vacancy are 1.5 Å apart, so the difference between two sites might count as binding.", "doubts": ["At the start, the guest lies over 1 Å from its place in the hop of the host's own atom."], "substitution_energy_eV": {"r²SCAN": 5.84, "PBEsol": 5.75, "RPBE": 6.0}, "barrier_of_the_host's_own_atom_eV": {"r²SCAN": 0.83, "PBEsol": 0.74, "RPBE": 0.73}, "vacancy's_formation_energy_with_no_guest_eV": {"PBEsol": 1.61, "RPBE": 1.44}, "in_r²SCAN": {"with_no_vacancy": {"distance_from_the_site_Å": 0.3, "neighbours": {"Ru": {"count": 9, "shortest_Å": 2.6, "mean_Å": 3.07}, "Ta": {"count": 7, "shortest_Å": 2.77, "mean_Å": 3.21}}, "charge_e": 0.45, "volume_Å³": 12.4, "moment_μB": 0.0}, "at_the_start": {"neighbours": {"Ru": {"count": 9, "shortest_Å": 2.8, "mean_Å": 3.27}, "Ta": {"count": 8, "shortest_Å": 2.73, "mean_Å": 3.42}}, "charge_e": 0.56, "volume_Å³": 14.5, "moment_μB": 0.0, "atoms_near": "Ta 1.52 2.23 -0.42; Ru -1.34 -0.84 2.31; Ru -1.49 -2.35 -0.50; Ru 2.16 -0.26 -2.15; Ru 0.34 2.49 1.86; Ta -0.14 1.04 -3.03; Ta -3.19 -0.26 0.44; Ru -2.07 1.64 2.06; Ru 0.13 -2.93 1.69; Ta 0.50 -2.05 -2.71; Ta 2.42 -0.88 2.29; Ta 2.40 -2.54 -0.21; Ru 3.51 0.10 0.18; Ru -2.35 1.82 -1.90"}}}, {"hop": 2, "cell": 1, "between_sites_of": "Ta", "barrier_eV": {"r²SCAN": 0.31, "PBEsol": 0.29, "RPBE": 0.23}, "end_over_start_eV": {"r²SCAN": -0.36, "PBEsol": -0.59, "RPBE": -0.37}, "substitution_energy_eV": {"r²SCAN": 4.45, "PBEsol": 4.57, "RPBE": 4.54}, "binding_to_the_vacancy_eV": {"r²SCAN": 0.06, "PBEsol": -0.01, "RPBE": 0.05}, "activation_over_the_host's_own_atom_eV": {"r²SCAN": -1.22, "PBEsol": -1.13, "RPBE": -1.39}, "barrier_of_the_host's_own_atom_eV": {"r²SCAN": 1.47, "PBEsol": 1.43, "RPBE": 1.57}, "vacancy's_formation_energy_with_no_guest_eV": {"r²SCAN": 2.0, "PBEsol": 2.26, "RPBE": 1.8}, "log10_of_the_hop's_rate_per_s": {"100 °C": {"r²SCAN": 8.7, "PBEsol": 8.9, "RPBE": 9.8, "spread": 1.1}, "400 °C": {"r²SCAN": 10.8, "PBEsol": 11.0, "RPBE": 11.5, "spread": 0.7}}, "in_r²SCAN": {"with_no_vacancy": {"distance_from_the_site_Å": 0.4, "neighbours": {"N": {"count": 4, "shortest_Å": 2.36, "mean_Å": 2.54}, "Ru": {"count": 5, "shortest_Å": 2.74, "mean_Å": 3.04}, "Ta": {"count": 9, "shortest_Å": 2.96, "mean_Å": 3.39}}, "charge_e": 0.6, "volume_Å³": 12.8, "moment_μB": 0.0}, "at_the_start": {"neighbours": {"N": {"count": 4, "shortest_Å": 2.43, "mean_Å": 2.68}, "Ru": {"count": 5, "shortest_Å": 2.72, "mean_Å": 3.08}, "Ta": {"count": 8, "shortest_Å": 2.89, "mean_Å": 3.41}}, "charge_e": 0.63, "volume_Å³": 14.1, "moment_μB": 0.0, "atoms_near": "N -1.33 1.90 -0.75; N -1.54 -1.89 -0.11; N 1.12 -2.35 0.79; Ru 0.29 2.67 0.45; Ta 0.26 -2.63 -1.19; Ru 1.88 -0.87 -2.10; N -1.81 -0.65 2.45; Ru 0.07 2.16 -2.25; Ru 1.76 -1.06 2.37; Ta 2.99 0.97 0.17; Ta -0.76 -2.43 1.90; Ta -2.29 2.16 1.08; Ta -0.34 0.42 3.29; Ru 1.83 1.66 2.42"}, "at_the_top": {"neighbours": {"N": {"count": 2, "shortest_Å": 2.39, "mean_Å": 2.41}, "Ru": {"count": 5, "shortest_Å": 2.75, "mean_Å": 3.13}, "Ta": {"count": 8, "shortest_Å": 2.95, "mean_Å": 3.59}}, "charge_e": 0.65, "volume_Å³": 14.9, "moment_μB": 0.0, "cell's_moment_μB": 0.4, "atoms_near": "N -1.93 1.34 0.45; N -1.12 -2.01 0.81; Ru 0.55 2.25 -1.49; Ru 2.16 -1.23 -1.19; Ru 0.58 2.44 1.21; Ta 0.52 -2.90 -0.18; Ta -2.57 -2.12 -0.51; Ta 3.10 0.80 1.09; N 1.38 -2.66 1.82; Ru 1.62 0.49 -3.14; N -2.88 -0.74 -1.98; Ta -2.08 1.72 2.35"}, "moving_most_across_the_top": "the guest", "at_the_end": {"neighbours": {"N": {"count": 4, "shortest_Å": 2.45, "mean_Å": 2.68}, "Ru": {"count": 6, "shortest_Å": 2.61, "mean_Å": 3.12}, "Ta": {"count": 7, "shortest_Å": 3.05, "mean_Å": 3.35}}, "charge_e": 0.63, "volume_Å³": 13.7, "moment_μB": 0.0}, "jump_Å": 2.51, "neighbours_left_behind": 10, "other_atoms_that_moved_over_1_Å": [], "band": [[0.0, 0.0], [0.1, 0.18], [0.2, 0.17], [1.0, 0.31], [1.8, 0.02], [2.3, -0.35], [2.3, -0.41], [2.4, -0.33], [2.4, -0.27], [2.5, -0.27], [2.5, -0.32]], "band's_warnings": ["neb_end_point"], "moved_with_spin": false, "rise_in_the_cell's_pressure_from_start_to_top_GPa": -0.19, "estimated_change_at_a_relaxed_volume_eV": {"barrier": 0.01}}}, {"hop": 3, "cell": 2, "between_sites_of": "Ta", "no_barrier": "From both sites the guest relaxed to within 1 Å of one place, so it makes no hop between them.", "left_the_site": "With no vacancy beside it, the guest slid 2.0 Å off the site.", "doubts": ["At the start, the guest lies over 1 Å from its place in the hop of the host's own atom."], "substitution_energy_eV": {"r²SCAN": 2.23, "PBEsol": 2.49, "RPBE": 2.41}, "binding_to_the_vacancy_eV": {"r²SCAN": 0.24, "PBEsol": 0.52, "RPBE": 0.27}, "barrier_of_the_host's_own_atom_eV": {"r²SCAN": 1.54, "PBEsol": 1.68, "RPBE": 1.43}, "vacancy's_formation_energy_with_no_guest_eV": {"r²SCAN": 2.91, "PBEsol": 3.19, "RPBE": 2.65}, "in_r²SCAN": {"with_no_vacancy": {"distance_from_the_site_Å": 2.0, "neighbours": {"N": {"count": 6, "shortest_Å": 2.67, "mean_Å": 2.87}, "Ta": {"count": 11, "shortest_Å": 3.22, "mean_Å": 3.57}}, "charge_e": 0.76, "volume_Å³": 17.2, "moment_μB": 0.0}, "at_the_start": {"neighbours": {"N": {"count": 5, "shortest_Å": 2.68, "mean_Å": 2.84}, "Ru": {"count": 1, "shortest_Å": 3.91, "mean_Å": 3.91}, "Ta": {"count": 10, "shortest_Å": 3.2, "mean_Å": 3.57}}, "charge_e": 0.76, "volume_Å³": 17.7, "moment_μB": 0.0, "atoms_near": "N 2.44 0.39 -1.04; N 0.42 2.65 -0.45; N -2.73 -0.04 0.68; N -1.14 -1.94 -1.83; N -0.06 -2.76 1.33; Ta -0.07 -3.12 -0.69; Ta 2.26 2.25 0.27; Ta -2.85 -1.26 -0.98; N -0.68 0.17 3.32; Ta 3.15 -1.43 -0.94"}}}, {"hop": 4, "cell": 3, "between_sites_of": "Ru", "no_barrier": "From both sites the guest relaxed to within 1 Å of one place, so it makes no hop between them.", "doubts": ["At the start, the guest lies over 1 Å from its place in the hop of the host's own atom."], "substitution_energy_eV": {"r²SCAN": 3.32, "PBEsol": 3.4, "RPBE": 3.58}, "binding_to_the_vacancy_eV": {"r²SCAN": 0.81, "PBEsol": 0.84, "RPBE": 0.8}, "barrier_of_the_host's_own_atom_eV": {"r²SCAN": 2.09, "PBEsol": 2.05, "RPBE": 1.98}, "vacancy's_formation_energy_with_no_guest_eV": {"r²SCAN": 0.49, "PBEsol": 0.74, "RPBE": 0.46}, "in_r²SCAN": {"with_no_vacancy": {"distance_from_the_site_Å": 0.6, "neighbours": {"N": {"count": 3, "shortest_Å": 2.47, "mean_Å": 2.69}, "Ru": {"count": 5, "shortest_Å": 2.84, "mean_Å": 3.15}, "Ta": {"count": 10, "shortest_Å": 2.9, "mean_Å": 3.29}}, "charge_e": 0.58, "volume_Å³": 13.6, "moment_μB": 0.0}, "at_the_start": {"neighbours": {"N": {"count": 4, "shortest_Å": 2.48, "mean_Å": 2.72}, "Ru": {"count": 4, "shortest_Å": 3.14, "mean_Å": 3.37}, "Ta": {"count": 10, "shortest_Å": 2.83, "mean_Å": 3.31}}, "charge_e": 0.61, "volume_Å³": 14.3, "moment_μB": 0.0, "atoms_near": "N -0.58 -2.29 -0.77; N -0.14 1.38 -2.22; N 1.51 -1.41 1.71; Ta 0.10 2.78 -0.53; Ta -0.31 -0.94 2.76; Ta 0.79 -1.85 -2.22; N 2.56 -0.94 -1.47; Ta 1.91 0.92 -2.30; Ru -0.53 1.68 2.60; Ta 0.43 -3.05 0.89; Ru -2.06 -1.52 -2.12; Ta 2.27 0.51 2.43; Ta -2.26 1.64 -1.97; Ru -2.29 2.49 0.66; Ta -2.90 0.27 1.85; N -1.32 -2.63 1.93; Ru 2.91 2.06 0.07"}}}], "run_times": ["r²SCAN relaxations and elastic bands in our DFT code, for a hop into a vacancy, 4 runs (107 atoms): 36 to 71 s each on one H200.", "searches for lower electronic states, and single points in r²SCAN, PBEsol and RPBE, in our DFT code, 6 runs (107 to 108 atoms): 45 to 153 s each on one H200.", "a search for paths on the learned potential PET-MAD-S 1.6, 4 runs (107 atoms): 57 to 1,444 s each on 4 vCPUs (AMD EPYC).", "r²SCAN relaxations and elastic bands in our DFT code, for a hop into a vacancy, 4 runs (107 atoms): 22 to 102 s each on one H100.", "searches for lower electronic states, and single points in r²SCAN, PBEsol and RPBE, in our DFT code, 9 runs (107 to 108 atoms): 43 to 152 s each on one H100.", "r²SCAN relaxations in our DFT code, of a guest on the host's site, 4 runs (108 atoms): 361 to 629 s each on 8 vCPUs (AMD EPYC 9755).", "r²SCAN relaxation of an element's crystal in our DFT code, 3 runs (1 to 2 atoms): 8 to 12 s each on 8 vCPUs (AMD EPYC).", "PBEsol relaxation of an element's crystal in our DFT code, 3 runs (1 to 2 atoms): 7 to 9 s each on 8 vCPUs (AMD EPYC).", "RPBE relaxation of an element's crystal in our DFT code, 3 runs (1 to 2 atoms): 8 to 9 s each on 8 vCPUs (AMD EPYC)."]}